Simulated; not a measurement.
{"formula": "Ni3S2", "space_group": "R32", "property": "relaxed structure and ground state", "method": {"name": "AM05", "program": "VASP 6.6.1", "in_general": "The crystal is relaxed with density functional theory in VASP, a plane-wave PAW code, using AM05, a GGA functional, with spin. DFT starts from a learned potential's guess (PET-MAD or PET-OMat) where that lies near the starting structure, and from the starting structure too where the guess goes far. A few collinear magnetic orders are tried wherever a moment survives, and the relaxation keeps the starting symmetry unless such an order lowers it. All this is at 0 K, for perfectly ordered crystals, without zero-point energy, spin–orbit coupling, a Hubbard U or long-range dispersion forces. VASP gives the energies, forces and stresses, and our own optimiser moves the atoms and the cell, with the stress corrected for the finite cutoff."}, "structure": {"cell": {"a": 5.634, "c": 6.99}, "sites": [["Ni", "9d", 0.7447, 0, 0], ["S", "6c", 0, 0, 0.2467]], "relaxed_in": "AM05", "starting_structure": "a measured one from the Crystallography Open Database", "before_relaxation": {"space_group": "R32", "cell": {"a": 5.746, "c": 7.135}, "sites": [["Ni", "9d", 0.747, 0, 0], ["S", "6c", 0, 0, 0.245]]}}, "values": {"volume_Å3_per_atom": 12.81, "density_g_per_cm3": 6.23, "band_gap_eV": 0.0, "magnetic_order": "none"}, "measured": ["Measured at an unlisted temperature: a = 5.746 Å and c = 7.135 Å (Fleet, American Mineralogist 62, 341, 1977; COD 9000564). The relaxed volume is 5.8% smaller. In the measured cell, the relaxed fractional coordinates put every atom within 0.02 Å of its measured place."], "notes_on_the_results": {"notes": ["Relaxed Ni₃S₂: space group R32, 5 atoms in the primitive cell, 12.81 Å³ per atom, 6.23 g/cm³", "Neighbours: Ni has 4 S (2 at 2.22 and 2 at 2.25 Å) and 4 Ni (2 at 2.45 and 2 at 2.49 Å) [NiS₄ tetrahedron, angles 100 to 127°]. S has 6 Ni (3 at 2.22 and 3 at 2.25 Å).", "Elemental S couldn't be calculated in AM05, so there is no formation energy.", "Magnetism: no moments. No lower state came from starting with parallel spins.", "Band gap (AM05): none, so it is a metal. The density of states at the Fermi level, averaged over about 0.1 eV, is 0.38 per eV per atom."]}, "run_times": {"this_calculation": ["The learned potential PET-OMat, first guess at the structure, which DFT may not use (5 atoms): 16 s on 4 vCPUs (Intel Xeon).", "VASP, AM05 single point, 4 runs (5 atoms): from 16 s (108 k-points, spin-polarised, light settings) to 31 s (500 k-points, spin-polarised, light settings) on 16 vCPUs, summing to 92 s.", "The learned potential PET-OMat, finite-difference Hessian to precondition DFT's relaxation, 2 runs (5 atoms): 9 to 10 s each on 4 vCPUs.", "VASP, AM05 relaxation, 2 runs (5 atoms, 3 steps): 54 s (500 k-points) and 64 s (686 k-points) on 16 vCPUs (Intel Xeon).", "VASP, AM05 single point with band energies (5 atoms, 686 k-points, bands at 213 k-points): 40 s on 16 vCPUs (Intel Xeon).", "Together these used 69 vCPU-minutes."]}}